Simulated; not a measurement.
{"formula": "InSe", "space_group": "R3m", "property": "a dopant's or impurity's charge states, levels and formation energy", "of": {"defect": "interstitial Na"}, "series": ["Guests between the atoms in InSe (R3m)", "Na between the atoms in different crystals"], "results": {"r²SCAN+rVV10": {"method": {"name": "r²SCAN+rVV10 supercell at one k-point, searched from several starting structures in PBEsol, corrected for its size, and set against HSE06's band edges, with the energies of the states that are stable or nearly so from a larger supercell of 128 atoms at four k-points", "program": "VASP 6.6.1 for the supercells and the alignment of the band edges, and our DFT code for the host's permittivities, gap in HSE06 and competing phases, with our own scripts for the search, the relaxations and the size correction", "known_error": "As it's run here, against 10 measured levels of interstitials (all in Si or Ge), this method was 0.08 eV off on average, or 7% of the gap (18% at worst), where guessing mid-gap is 27% off. Any that it didn't find in the gap (2) count as at its edge. That passed our mark. The tests of the method as it's run here weren't blind: the calculation, and our rules for which values count, were refined after results on those cases had been seen, though nothing was fitted to them. Formation energies were checked only for 8 interstitial 3d metals in Si, and were 0.43 eV (16%) from measured ones on average, and mostly too low.", "formation_energies": "They are VASP's, all raised by 0.01 eV, which is our DFT code's difference from it on single points at a charge of +1, each with its own elements. That is because VASP's PAW files here are lighter."}, "values": {"host_band_gap_in_HSE06_eV": 1.16, "stable_charges": [1, 0], "transition_levels": [{"charges": "+1/0", "rests_on": "a hydrogen-like model with r²SCAN's band mass", "above_valence_band_eV": 1.14, "below_conduction_band_eV": 0.02, "kind": "shallow donor"}], "formation_energy_with_fermi_level_at_valence_band_top_eV": {"+1": -0.45, "0": 0.69}, "formation_energy_with_fermi_level_in_mid_gap_eV": 0.13, "growth_for_these_energies": {"favours_the_defect": "most", "chemical_potentials_from_elements_at_0_K_eV": {"Na": -1.52}, "in_equilibrium_with": ["solid NaIn₂Se₂ (structure from our own calculations)"]}}, "bader_charges": {"method": "Bader's partition of r²SCAN+rVV10's density in our DFT code, on VASP's structures and spins, in units of e. They are usually much smaller than formal charges.", "by_the_cell's_charge": {"+1": {"guest": 0.85, "nearest_neighbours": [{"element": "In", "count": 1, "mean_charge": 0.71, "in_the_perfect_crystal": 0.77}, {"element": "Se", "count": 6, "mean_charge": -0.86, "in_the_perfect_crystal": -0.77}]}}}, "second_code": {"method": "Our DFT code repeated the stable states in r²SCAN+rVV10 as single points on VASP's structures and spins, with its own PAW files and its own energies of the elements. It then searched each for a lower electronic state, with the spin free and the atoms held. The structures, the band edges, any change in a larger supercell and any hydrogen-like estimate are taken from the first calculation, so those aren't checked.", "formation_energy_from_the_elements_in_mid_gap": {"VASP_eV": -1.4, "dft_eV": -1.39, "difference_as_percent": 0.4}, "search_by_charge": {"+1": "It found no state more than 0.05 eV lower."}}}, "HSE06": {"method": {"name": "HSE06 supercell at one k-point, with the atoms relaxed from where r²SCAN+rVV10 left them after a search in PBEsol, and corrected for its size, with r²SCAN+rVV10's changes of energy in a larger supercell of 128 atoms at four k-points", "program": "Our DFT code, after the semilocal runs in VASP 6.6.1, with our own scripts for the search, the relaxations and the size correction", "known_error": "As it's run here, against 9 measured levels of interstitials (all in Si or Ge), this method was 0.13 eV off on average, or 12% of the gap (28% at worst), where guessing mid-gap is 26% off. Any that it didn't find in the gap (2) count as at its edge. That missed our pass mark, since it lacked over a fifth of the levels. It gave no value for 1 more. The tests of the method as it's run here weren't blind: the calculation, and our rules for which values count, were refined after results on those cases had been seen, though nothing was fitted to them."}, "values": {"host_band_gap_eV": 1.15, "stable_charges": [1, 0], "transition_levels": [{"charges": "+1/0", "rests_on": "a hydrogen-like model with r²SCAN's band mass", "above_valence_band_eV": 1.13, "below_conduction_band_eV": 0.02, "kind": "shallow donor"}]}}, "DD-RSH-CAM": {"method": {"name": "DD-RSH-CAM supercell at one k-point, with the atoms relaxed from where r²SCAN+rVV10 left them after a search in PBEsol, and corrected for its size, with r²SCAN+rVV10's changes of energy in a larger supercell of 128 atoms at four k-points", "program": "Our DFT code, after the semilocal runs in VASP 6.6.1, with our own scripts for the search, the relaxations and the size correction", "known_error": "As it's run here, against 9 measured levels of interstitials (all in Si or Ge), this method was 0.23 eV off on average, or 20% of the gap (54% at worst), and mostly too high, where guessing mid-gap is 26% off. Any that it didn't find in the gap (2) count as at its edge. That missed our pass mark, since it lacked over a fifth of the levels. It gave no value for 1 more. The tests of the method as it's run here weren't blind: the calculation, and our rules for which values count, were refined after results on those cases had been seen, though nothing was fitted to them."}, "values": {"host_band_gap_eV": 1.45, "stable_charges": [1, 0], "transition_levels": [{"charges": "+1/0", "rests_on": "a hydrogen-like model with r²SCAN's band mass", "above_valence_band_eV": 1.43, "below_conduction_band_eV": 0.02, "kind": "shallow donor"}]}}}, "agreement": "The functionals r²SCAN+rVV10, HSE06 and DD-RSH-CAM agree that this defect can turn positive (a donor level), and that it is stable at a charge of +1 and 0. A level counts here however deep it is, and needn't dope the crystal. The one level that can be compared is (+1/0): r²SCAN+rVV10, HSE06 and DD-RSH-CAM make it shallow by the same hydrogen-like model, and differ by 1% of the gap. These results aren't independent: the hybrids start from r²SCAN+rVV10's structures and spins, or from each other's, and try no other charge, and r²SCAN+rVV10 takes HSE06's band edges.", "formation_energy_from_the_elements_in_mid_gap": {"about": "The guest comes from its element at 0 K, and any atom that it replaces returns to its own, so no compound limits their chemical potentials. The Fermi level is in the middle of HSE06's gap, and each method has its own lowest charge there. The elements have r²SCAN's structures and magnetic orders in each method, but for weak moments and moves worth under 0.05 eV, and any change that r²SCAN found in a larger supercell is added in each. Unless it's noted otherwise, the r²SCAN and rev-vdW-DF2 values are VASP's, shifted by our DFT code's difference from it on single points in r²SCAN. The HSE06 value comes from the same code and supercells as its levels, with no dispersion forces. The rev-vdW-DF2 value comes from single points in VASP on r²SCAN's structures and spins, at each charge within 0.5 eV of the lowest in r²SCAN. HSE06's and rev-vdW-DF2's formation energies haven't been checked against measurements.", "r²SCAN+rVV10": {"program": "VASP, shifted towards our DFT code", "charge": 1, "energy_eV": -1.39}, "HSE06": {"program": "our DFT code", "charge": 1, "energy_eV": -1.17, "by_charge_with_fermi_level_at_valence_band_top_eV": {"+1": -1.74}}, "rev-vdW-DF2": {"program": "VASP, shifted towards our DFT code", "charge": 1, "energy_eV": -1.09}, "agreement": {"on_the_sign": "they agree", "spread_eV": 0.3, "spread_as_percent_of_the_mean_size": 25}}, "explaining_quantities": {"about": "These are for the first supercell, and the charges that came out stable, except those whose energy is only an estimate. Each functional relaxes from the last one's structure, and stops once it's predicted to gain under 8 meV more (16 in r²SCAN, after its first step), so distances may be a few hundredths of an Å off its own minimum, or still the last one's. One k-point can split bonds that should be equal, by as much as 6% for a soft centre in a narrow gap, and so a splitting of that size doesn't show a real distortion. A guest's move off its site may be false too. Orbitals are Kohn–Sham ones at the supercell's one k-point, which misses the band edges, and count from that functional's own valence-band top with no correction for the cell's charge, so they aren't transition levels. The nearest atoms needn't all be bonded.", "host_band_edges_on_r²SCAN+rVV10's_structure_with_the_mean_potentials_aligned": {"r²SCAN+rVV10": {"valence_band_top_eV": 0.0, "conduction_band_bottom_eV": 0.79}, "HSE06": {"valence_band_top_eV": -0.2, "conduction_band_bottom_eV": 0.96}}, "host_static_permittivity_in_r²SCAN_principal_values": [7.6, 10.7, 10.7], "r²SCAN+rVV10": {"moments_and_shares": "within VASP's atomic spheres", "by_charge": {"+1": {"no_atom_moved_in_this_functional": true, "nearest_atoms_Å": {"Se": [2.84, 2.85, 2.86, 2.89, 2.9, 2.91], "In": [3.23]}, "largest_move_of_a_host_atom_Å": 0.36, "the_cell's_moment_μB": 0, "highest_filled_orbital": {"eV": -0.17, "percent_on_the_guest": 0}, "lowest_empty_orbital": {"eV": 1.59, "percent_on_the_guest": 0}}}}, "HSE06": {"moments_and_shares": "Hirshfeld's and Voronoi's, in our DFT code", "by_charge": {"+1": {"nearest_atoms_Å": {"Se": [2.84, 2.85, 2.86, 2.89, 2.9, 2.92], "In": [3.23]}, "largest_move_of_a_host_atom_Å": 0.35, "the_cell's_moment_μB": 0, "highest_filled_orbital": {"eV": -0.18, "percent_on_the_guest": 0}, "lowest_empty_orbital": {"eV": 2.02, "percent_on_the_guest": 1}}}}, "DD-RSH-CAM": {"moments_and_shares": "Hirshfeld's and Voronoi's, in our DFT code", "by_charge": {"+1": {"nearest_atoms_Å": {"Se": [2.83, 2.84, 2.86, 2.88, 2.89, 2.91], "In": [3.22]}, "largest_move_of_a_host_atom_Å": 0.35, "the_cell's_moment_μB": 0, "highest_filled_orbital": {"eV": -0.21, "percent_on_the_guest": 0}, "lowest_empty_orbital": {"eV": 2.3, "percent_on_the_guest": 0}}}}}, "structure": {"host": {"relaxed_in": "r²SCAN+rVV10", "relaxed_by": "our DFT code", "cell": {"a": 4.019, "c": 25.252}, "sites": [["In", "3a", 0, 0, 0], ["In", "3a", 0, 0, 0.1103], ["Se", "3a", 0, 0, 0.2832], ["Se", "3a", 0, 0, 0.4938]], "starting_structure": "a calculated one from the Materials Project"}, "defect_in_r²SCAN+rVV10": {"supercell_vectors_Å": [[-8.038, 2.32, -8.417], [-2.01, -8.122, -8.417], [-10.048, 1.16, 8.417]], "the_16_nearest_atoms_from_the_guest_by_charge_Å": {"+1": [["Se", -2.01, 1.15, -1.64], ["Se", -0.01, -2.32, -1.65], ["Se", 2.02, 1.16, -1.66], ["Se", 1.95, -1.14, 1.8], ["Se", -0.03, 2.27, 1.81], ["Se", -1.97, -1.14, 1.81], ["In", -0.01, 0.0, 3.23], ["In", -0.01, 2.36, -2.89], ["In", 2.04, -1.19, -2.91], ["In", -2.08, -1.2, -2.89], ["Se", -0.03, 4.58, -1.47], ["Se", 3.96, -2.32, -1.48], ["Se", -3.99, -2.3, -1.44], ["Se", -0.02, -4.62, 1.6], ["Se", -4.01, 2.3, 1.59], ["Se", 4.03, 2.33, 1.57]]}}}, "notes": {"on all the methods": ["Charges from +1 to −1 were calculated, in a supercell of 48 atoms whose images lie 11.9 Å apart. There, at one mean-value k-point, away from Γ, VASP relaxed 33 defect structures with PBEsol, and then, with r²SCAN+rVV10, the best at each charge that the defect held. A relaxation stops, often at its first step in the second functional, once it is predicted to gain under 4 meV more in the first or 8 meV in the second (16 after its first step), and that gain is counted. One that runs out of steps may have up to 50 meV left. The size correction (after Kumagai and Oba) uses a static permittivity of 7.6 to 10.7 by axis. Of the structures in PBEsol, 12 began from random places, at a charge of +1. Where PBEsol left other forms near the best there, the lowest few were relaxed in r²SCAN+rVV10 too. Last, four in PBEsol began from the best structure of a nearby charge. That stage found no clearly lower state that is counted.", "Only its likeliest places and some random ones were calculated, so a lower one may have been missed.", "A guest that takes a host atom's site, and leaves that atom between the others, can count as this defect too, but the search often misses such forms. The values aren't compared with those of the two as separate defects, which may cost less.", "Only the nearest neighbours are listed, so longer bonds may be left out.", "Every value leaves out spin–orbit coupling, which in r²SCAN+rVV10 narrows the host's gap by 0.02 eV (3%).", "The host was relaxed with its symmetry kept. On a coarser k-mesh that both codes took, VASP's gap with the supercell's PAW files differs from our DFT code's in HSE06 by −0.017 eV (−1.5%), and in DD-RSH-CAM by −0.008 eV (−0.5%).", "DD-RSH-CAM's share of exact exchange comes from the electronic permittivity in r²SCAN, and wasn't made self-consistent. Fitted to the screening in the random-phase approximation on r²SCAN's bands, its inverse range is 1.18 Å⁻¹.", "The search can still miss a lower structure. In 91 settled defects of a random sample, twelve further random starting structures at each charge that they held lowered the least energy at some Fermi level by over 0.1 eV in 11, in r²SCAN's first supercell. The median of those falls was 0.4 eV (17% of the gap), and the largest 1.9 eV. Counting unstable charges too, 27 of 424 states fell by over 0.1 eV. This record's values include no such further random structures.", "To scale any error here, 0.1 eV is 8.7% of this crystal's gap in HSE06. The tests and other runs of ours that the methods' notes cite mostly used earlier builds of the programs."], "on r²SCAN+rVV10": ["Aligned by the mean electrostatic potential, HSE06's valence-band top lies 0.20 eV below r²SCAN+rVV10's, and its conduction-band bottom 0.17 eV above r²SCAN+rVV10's, whose gap is 0.79 eV with the supercell's settings. Unless it is said below, a deep level stays put while those edges move, so its depth changes by that edge's shift.", "With r²SCAN+rVV10, VASP also relaxed the states that are stable or nearly so in a larger supercell, of 128 atoms whose images lie 16.1 Å apart, and corrected them likewise. That changed their energies by −0.01 eV at +1. In that cell they and the perfect crystal were last relaxed with four k-points in place of one, which by itself changed their energies by up to 0.01 eV. The results include those changes, while the structures are the first cell's. Any other charge takes the change of the nearest one that was repeated. Counting from the valence-band top, the first cell alone gave (+1/0) shallow, about 0.019 eV from the conduction-band bottom by a hydrogen-like model.", "The level (+1/0) is shallow: no deeper state of its electron was found by a search that began in PBEsol, and a hydrogen-like model with a calculated band mass of 0.13 free-electron masses binds it by roughly 0.019 eV.", "At a charge of +1, it has 6 Se at 2.84 to 2.91 Å and 1 In at 3.23 Å.", "From its element at 0 K, whatever else that would form, it costs 1.52 eV less.", "With the Fermi level at the valence-band top, the formation energy is 2.82 eV at a charge of −1. By these runs that charge is never stable, and in a larger cell the defect may not keep it.", "With the Fermi level less than 0.45 eV above the valence-band top its energy is below zero, so it would form until it had pushed the Fermi level back.", "The chemical potentials rest on energies at 0 K in r²SCAN+rVV10, by our DFT code, of the elements, the host and any competing phases, each relaxed within its symmetry and searched for lower magnetic states in small cells. Those phases were picked from lists of known and predicted crystals by earlier calculations and learned potentials' estimates, so one may have been missed. Unmeasured cells that seem to be only the host with a little of the guest weren't counted.", "The potentials depend on a compound of which our lists have no measured structure. If it isn't really so stable, the defect would usually cost less."], "on HSE06": ["Our DFT code then relaxed the perfect cell and four of the defect's structures in HSE06, on the same lattice but without dispersion forces. The perfect cell's atoms moved by up to 0.02 Å, which gained 0.04 eV, and the defect's structures were given the same moves beforehand. The valence-band top and the gap of 1.15 eV are HSE06's by our DFT code for the crystal's own cell, whose atoms were relaxed likewise, but on a k-mesh and with its symmetry kept. That narrowed the gap by 0.01 eV.", "At each structure's end our DFT code searched for a lower electronic state, with the net spin free. The atoms were held in that search, so it can miss a state that is lower only once they have moved. For the states that count it found none more than 0.03 eV lower.", "With r²SCAN+rVV10, VASP also relaxed the states that are stable or nearly so in a larger supercell, of 128 atoms whose images lie 16.1 Å apart, and corrected them likewise. That changed their energies by −0.01 eV at +1. In that cell they and the perfect crystal were last relaxed with four k-points in place of one, which by itself changed their energies by up to 0.01 eV. HSE06 wasn't run in that cell, and its energies at those charges are given the same changes. Any other charge takes the change of the nearest one that was repeated.", "As the Fermi level rises through the gap, the defect's charge goes from +1 to 0. (+1/0) is shallow: no deeper state of its electron was found, and a hydrogen-like model with a calculated band mass of 0.13 free-electron masses binds it by roughly 0.019 eV. No negative state was found to be stable in the gap.", "Counting from the valence-band top, the study from r²SCAN+rVV10's energies, in HSE06's gap of 1.16 eV on r²SCAN's structure, has (+1/0) shallow, about 0.019 eV from the conduction-band bottom by a hydrogen-like model.", "At a charge of +1, it has 6 Se at 2.84 to 2.92 Å and 1 In at 3.23 Å.", "The defect's own relaxation in HSE06 gained 0.01 eV at +1, 0.01 eV at 0 and 0.01 eV at −1.", "These further numbers aren't settled. Another state at a charge of 0 isn't counted, since some of the charge is in a band. If it is counted, then by HSE06's own states, at +1, 0 and −1, (+1/0) lies 0.63 eV inside the conduction band. The energy of so spread an electron depends on the cell. At its one k-point, the perfect crystal's lowest empty level lies 0.90 eV above the conduction-band bottom, and the electron gains up to 0.09 eV by exchange with itself.", "A shallow level's depth isn't the hybrid's own, since the model takes the mass and permittivity that the study in r²SCAN used."], "on DD-RSH-CAM": ["Our DFT code then relaxed the perfect cell and four of the defect's structures in DD-RSH-CAM, on the same lattice but without dispersion forces. The perfect cell's atoms moved by up to 0.01 Å, which gained 0.04 eV, and the defect's structures were given the same moves beforehand. The valence-band top and the gap of 1.45 eV are DD-RSH-CAM's by our DFT code for the crystal's own cell, whose atoms were relaxed likewise, but on a k-mesh and with its symmetry kept. That narrowed the gap by 0.03 eV. DD-RSH-CAM's share of exact exchange falls from 100% at short range to 14% at long range, which is the inverse of the crystal's electronic permittivity, and is half way between at 0.4 Å.", "At each structure's end our DFT code searched for a lower electronic state, with the net spin free. The atoms were held in that search, so it can miss a state that is lower only once they have moved. For the states that count it found none more than 0.03 eV lower.", "With r²SCAN+rVV10, VASP also relaxed the states that are stable or nearly so in a larger supercell, of 128 atoms whose images lie 16.1 Å apart, and corrected them likewise. That changed their energies by −0.01 eV at +1. In that cell they and the perfect crystal were last relaxed with four k-points in place of one, which by itself changed their energies by up to 0.01 eV. DD-RSH-CAM wasn't run in that cell, and its energies at those charges are given the same changes. Any other charge takes the change of the nearest one that was repeated.", "As the Fermi level rises through the gap, the defect's charge goes from +1 to 0. (+1/0) is shallow: no deeper state of its electron was found, and a hydrogen-like model with a calculated band mass of 0.13 free-electron masses binds it by roughly 0.019 eV. No negative state was found to be stable in the gap (though the crossing (+1/−1) lies only 0.38 eV inside the conduction band).", "Counting from the valence-band top, the study from r²SCAN+rVV10's energies, in HSE06's gap of 1.2 eV, has (+1/0) shallow, about 0.019 eV from the conduction-band bottom by a hydrogen-like model.", "At a charge of +1, it has 6 Se at 2.83 to 2.91 Å and 1 In at 3.22 Å.", "At a charge of −1 it can rearrange, but the best such structure that was found misses being stable by 0.78 eV where it comes nearest: it has 4 Se at 2.65 to 2.98 Å, and one In atom has moved 1.3 Å away from it.", "The defect's own relaxation in DD-RSH-CAM gained 0.01 eV at +1, 0.01 eV at 0 and 0.01 eV at −1.", "These further numbers aren't settled. Another state at a charge of 0 isn't counted, since some of the charge is in a band. If it is counted, then by DD-RSH-CAM's own states, at +1, 0 and −1, (+1/0) lies 0.46 eV inside the conduction band. The energy of so spread an electron depends on the cell. At its one k-point, the perfect crystal's lowest empty level lies 0.90 eV above the conduction-band bottom, and the electron gains up to 0.22 eV by exchange with itself.", "A shallow level's depth isn't the hybrid's own, since the model takes the mass and permittivity that the study in r²SCAN used."]}, "run_times": ["HSE06 single point, with a search for lower states, in our DFT code (48 atoms): 260 s on 8 vCPUs (AMD EPYC).", "HSE06 relaxation, with a search for lower states, in our DFT code, 5 runs (48 to 49 atoms): 215 to 638 s each on 8 vCPUs (AMD EPYC, Intel Xeon).", "HSE06 band edges of the host in our DFT code (4 atoms): 7 s on 16 vCPUs (AMD EPYC).", "HSE06 relaxation of the host's own cell in our DFT code (4 atoms): 19 s on 8 vCPUs (Intel Xeon).", "HSE06 band edges of the host in our DFT code (4 atoms): 14 s on 8 vCPUs (Intel Xeon).", "DD-RSH-CAM single point, with a search for lower states, in our DFT code (48 atoms): 534 s on 8 vCPUs (Intel Xeon).", "DD-RSH-CAM relaxation, with a search for lower states, in our DFT code, 5 runs (48 to 49 atoms): 296 to 1,694 s each on 8 vCPUs (AMD EPYC, Intel Xeon).", "DD-RSH-CAM band edges of the host in our DFT code (4 atoms): 10 s on 16 vCPUs (AMD EPYC).", "DD-RSH-CAM relaxation of the host's own cell in our DFT code (4 atoms): 23 s on 8 vCPUs (Intel Xeon).", "DD-RSH-CAM band edges of the host in our DFT code (4 atoms): 13 s on 8 vCPUs (AMD EPYC).", "HSE06 single point of a reference in our DFT code (1 atoms): 14 s on 8 vCPUs (AMD EPYC).", "r²SCAN+rVV10 single point, with a search for lower states, in our DFT code, 2 runs (48 to 49 atoms): 51 to 66 s each on 8 vCPUs (AMD EPYC).", "r²SCAN+rVV10 single point of a reference in our DFT code (1 atoms): 5 s on 8 vCPUs (Intel Xeon)."]}